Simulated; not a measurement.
{"formula": "Ti(H2PO4)(PO4)", "space_group": "P2_1/c", "property": "one free layer's structure and bands, and the energy to peel it off the crystal", "method": {"name": "r²SCAN+rVV10, with HSE06 for the gap that is marked so", "program": "dft", "known_error": "In our tests its exfoliation energies lay within the wide scatter of measurements for three crystals and 35% under the one measurement for a fourth, the gaps of 11 monolayers were on average a fifth narrower than tunnelling spectra give on a substrate (which itself narrows them), and the ionisation energies of three dichalcogenides were within 0.15 eV of the usual values on a substrate, so that with the narrow gaps their affinities came out 0.4 to 0.6 eV too large, while wide-gap BN's ionisation energy was 1.5 eV too small. Those tests were all without HSE06."}, "notes": ["The layers touch through hydrogen atoms and may be held by hydrogen bonds, which hold none of the crystals in our tests.", "Here k is in the reciprocal vectors of the layer's cell.", "The layer's values leave out spin–orbit coupling.", "The shortest contact between the crystal's layers is H–O.", "The layer was relaxed with about 14 Å of vacuum between its images, keeping its symmetry, and wasn't tested for distortions or unstable vibrations. Its cell is converged to about 0.3% by its stress, with any steps made between relaxations in fixed cells.", "The space group and the ground state are the bulk crystal's, as are the sizes of the errors in the later notes, though their warnings about the method hold for the layer too.", "The remaining notes are on the crystal's structure and ground state.", "In a wide-gap oxide of Ti, V, Nb, Ta, Mo or W, the gap in r²SCAN+rVV10 is typically 0 to 15% below the measured edge of absorption, by our tests."], "caution": "Some of these results are doubtful; see the notes after them.", "values": {"exfoliation_energy_meV_per_Å2": 37.4, "exfoliation_energy_meV_per_atom": 47, "exfoliation_energy_without_relaxing_the_layer_meV_per_Å2": 49.1, "layer_band_gap_eV": 3.31, "layer_gap_is_direct": null, "layer_least_direct_gap_eV": 3.31, "layer_least_direct_gap_at": "Γ", "layer_band_gap_hse06_eV": 4.62, "layer_ionisation_energy_eV": 6.97, "layer_electron_affinity_eV": 3.66, "layer_magnetic_order": "none", "layer_thickness_between_outermost_nuclei_Å": 10.65, "layer_strain_when_freed_percent": {"least": -0.4, "greatest": 0.6}, "layer_spacing_in_the_crystal_Å": 9.19, "shortest_contact_between_layers_Å": 1.83}, "structure": {"free_layer": {"layer_group_in_its_standard_setting": "p2_111", "cell": {"a": 5.126, "b": 6.34, "gamma": 90.0}, "columns": ["element", "x", "y", "height_Å"], "atoms": [["Ti", 0.7328, 0.0535, -1.508], ["Ti", 0.2672, 0.5535, 1.508], ["H", 0.3004, 0.9864, -5.323], ["H", 0.0421, 0.4231, -2.81], ["H", 0.9579, 0.9231, 2.81], ["H", 0.6996, 0.4864, 5.323], ["P", 0.2406, 0.1507, -3.483], ["P", 0.7771, 0.5597, -0.671], ["P", 0.2229, 0.0597, 0.671], ["P", 0.7594, 0.6507, 3.483], ["O", 0.2044, 0.1085, -5.028], ["O", 0.1965, 0.3937, -3.357], ["O", 0.5151, 0.0846, -3.131], ["O", 0.0337, 0.0366, -2.69], ["O", 0.7601, 0.3678, -1.595], ["O", 0.7345, 0.7545, -1.55], ["O", 0.4285, 0.0562, -0.436], ["O", 0.05, 0.5663, -0.047], ["O", 0.9499, 0.0663, 0.047], ["O", 0.5715, 0.5562, 0.436], ["O", 0.2655, 0.2545, 1.55], ["O", 0.2399, 0.8678, 1.595], ["O", 0.9663, 0.5366, 2.69], ["O", 0.4849, 0.5846, 3.131], ["O", 0.8035, 0.8937, 3.357], ["O", 0.7956, 0.6085, 5.028]], "relaxed_in": "r²SCAN+rVV10"}, "bulk_crystal": {"cell": {"a": 5.148, "b": 6.302, "c": 18.375, "beta": 89.25}, "sites": [["Ti", "4e", 0.2386, 0.2245, 0.1679], ["H", "4e", 0.1649, 0.6928, 0.0571], ["H", "4e", 0.379, 0.1458, 0.4417], ["P", "4e", 0.2362, 0.6782, 0.9394], ["P", "4e", 0.2761, 0.7728, 0.7147], ["O", "4e", 0.0292, 0.2637, 0.5772], ["O", "4e", 0.0713, 0.7718, 0.7758], ["O", "4e", 0.2196, 0.0698, 0.4289], ["O", "4e", 0.2416, 0.5784, 0.6658], ["O", "4e", 0.2457, 0.5337, 0.1655], ["O", "4e", 0.304, 0.7216, 0.0218], ["O", "4e", 0.4527, 0.2714, 0.7519], ["O", "4e", 0.4582, 0.7256, 0.3973]], "relaxed_in": "r²SCAN+rVV10", "starting_structure": "a calculated one from the Materials Project"}}, "ground_state": {"method": "r²SCAN+rVV10", "program": "dft", "energy_above_hull_meV_per_atom": 9, "magnetic_order": "none"}, "notes_on_the_results": {"notes": ["The layer changes its shape when it's freed, with atoms moving by up to 0.9 Å.", "The layer's gap comes out indirect, with its valence top at Γ and its conduction bottom at a point near k = (0.02, 0.17), but by under 0.1 eV, too little for the method to settle.", "In HSE06, by the DFT code, at the same positions and without spin–orbit coupling, the layer's gap is 4.62 eV, direct or nearly so. The crystal's gap in HSE06 is 4.62 eV."]}, "run_times": {"this_property": ["r²SCAN+rVV10 single point, 12 runs: from 11 s (26 atoms, 20 k-points, cell with vacuum) to 21 s (52 atoms, 40 k-points) on 16 vCPUs (AMD EPYC), summing to 3.5 min.", "r²SCAN+rVV10 relaxation in a fixed cell, 6 runs: from 20 s (26 atoms, 20 k-points, cell with vacuum, 8 steps) to 57 s (52 atoms, 40 k-points, 11 steps) on 16 vCPUs (AMD EPYC), summing to 3.5 min.", "r²SCAN+rVV10 single point with band energies, 2 runs (26 atoms, 20 k-points, cell with vacuum): 17 s (bands at 19 k-points) and 28 s (bands at 48 k-points) on 16 vCPUs (AMD EPYC).", "HSE06 single point with band energies (26 atoms, 12 k-points, bands at 2 k-points, cell with vacuum): 43 s on 32 vCPUs (AMD EPYC).", "HSE06 single point with band energies (52 atoms, 12 k-points, bands at 1 k-point): 28 s on 16 vCPUs (AMD EPYC).", "Together these used 2.6 vCPU-hours."]}}